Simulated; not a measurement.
{"formula": "PtO", "space_group": "P4_2/mmc", "property": "relaxed structure and formation energy", "method": {"name": "r²SCAN", "program": "dft", "known_error": "On oxides and halides in our tests, it missed measured formation enthalpies by 0.07 eV per atom and volumes by 1% on average. Its competing phases and elements may have used any of our builds. Put on one zero, their energies agreed within 0.13 meV per atom in nine of ten, but about one magnetic run in fifty ended in another state."}, "notes": ["A learned potential took the relaxation's first steps, and DFT finished it. No distortion of lower symmetry was looked for, except any that an order of spins or orbitals brings, so the crystal may be unstable against one.", "The values with spin–orbit coupling rest on a further run, with no atom moved. All the others leave it out.", "The hull is built from a list of measured and predicted phases of these elements, in the same method. Most of those were relaxed by a learned potential and then loosely by DFT, which in a few left the potential's cell as it was.", "In our tests the cohesive energies of 22 transition metals missed by 0.4 eV per atom on average, and a compound carries its elements' errors in proportion.", "The formation energy is relative to fcc Pt and O₂ molecules."], "caution": "Some of these results are doubtful; see the notes after them.", "structure": {"cell": {"a": 3.125, "c": 5.276}, "sites": [["Pt", "2c", 0, 0.5, 0], ["O", "2e", 0, 0, 0.25]], "relaxed_in": "r²SCAN", "before_relaxation": {"source": "a calculated one from the Materials Project", "space_group": "P4_2/mmc", "cell": {"a": 3.159, "c": 5.359}, "sites": [["Pt", "2c", 0, 0.5, 0], ["O", "2e", 0, 0, 0.25]]}}, "values": {"formation_energy_eV_per_atom": -0.397, "energy_above_hull_meV_per_atom": 106, "cohesive_energy_eV_per_atom": 4.66, "band_gap_eV": 0.0, "states_at_fermi_level_per_eV_per_atom": 0.12, "unenhanced_sommerfeld_coefficient_mJ_per_K2_per_mol_of_atoms": 0.29, "density_g_per_cm3": 13.61, "volume_Å3_per_atom": 12.88, "magnetic_order": "none", "formation_energy_with_spin_orbit_eV_per_atom": -0.389, "band_gap_with_spin_orbit_eV": 0.0, "states_at_fermi_level_with_spin_orbit_per_eV_per_atom": 0.1, "dimensions_of_bonding": 3, "is_polar": false, "nearest_neighbours_Å": {"Pt–O": 2.04}, "neighbours": {"Pt": "4 O at 2.04 Å [PtO₄ square, angles 80 to 100°]", "O": "4 Pt at 2.04 Å"}, "shortest_distances_of_other_pairs_Å": {"Pt–Pt": 3.12}, "lowest_mixture_of_other_formulas": [{"formula": "Pt3O4", "space_group": "Pm-3n", "share_of_atoms": 0.875, "formation_energy_eV_per_atom": -0.575, "structure_is_from": "the Materials Project"}, {"formula": "Pt", "share_of_atoms": 0.125}], "energy_above_that_mixture_meV_per_atom": 106}, "measured": ["Measured on PtO (phase not stated): band gap 1.3 eV (anodic passive film on the metal).", "Measured: density 14.1 g/cm³ (tetragonal, 298 K).", "Measured: density 14.1 g/cm³.", "Measured: formation enthalpy -71.2 kJ/mol (298 K).", "Measured: formation enthalpy -71.2 kJ/mol, or -0.369 eV/atom (298 K).", "Measured: formation enthalpy -0.369 eV/atom (298 K).", "Measured: volume 12.34 Å³/atom (diffraction)."], "notes_on_the_results": {"notes": ["The states at the Fermi level are averaged over about 0.1 eV. Its bands overlap so little that this average may be what gives it most of them, so they and the Sommerfeld coefficient are only rough.", "Through its 4 O, Pt shares edges with 2 Pt, and corners with 8 Pt (Pt–O–Pt 115°).", "Learned potentials relaxed some other structures of this formula and put them higher, and DFT didn't calculate them. The nearest is in space group Fm-3m, and is estimated to lie about 895 meV per atom higher.", "The relaxed crystal is itself among the listed phases, one from the Materials Project, and the Materials Project or the COD lists a sample in its space group.", "No lower state came from starting with parallel or opposed spins.", "It has no gap, as the valence and conduction bands overlap, by at least 0.17 eV.", "With spin–orbit coupling it has no gap, as the valence and conduction bands overlap by at least 0.06 eV. Without it there is none, as they overlap by at least 0.17 eV. The two overlaps come from different k-points, so a change in them needn't all be the coupling's.", "Its bands, in r²SCAN, touch or overlap only slightly, and that functional can close a real gap."]}, "run_times": {"relaxation_and_ground_state": ["r²SCAN single point, 11 runs: from 4 s (4 atoms, 192 k-points, spin-polarised) to 6 s (8 atoms, 192 k-points, spin-polarised, light settings) on 4 vCPUs (AMD EPYC), summing to 54 s.", "r²SCAN relaxation (4 atoms, 720 k-points, 7 steps): 7 s on 4 vCPUs (AMD EPYC).", "r²SCAN relaxation (4 atoms, 4,050 k-points, 5 steps): 9 s on 16 vCPUs (AMD EPYC).", "r²SCAN single point with band energies, 3 runs (4 atoms, 810 k-points): from 3 s (bands at 16 k-points) to 5 s (bands at 364 k-points) on 4 vCPUs (AMD EPYC), summing to 11 s.", "r²SCAN single point with band energies (4 atoms, 810 k-points, bands at 1,189 k-points): 7 s on 16 vCPUs (AMD EPYC).", "r²SCAN single point with density of states (4 atoms, 2,744 k-points): 6 s on 4 vCPUs (AMD EPYC).", "r²SCAN+SOC single point with density of states (4 atoms, 2,744 k-points): 11 s on 16 vCPUs (AMD EPYC).", "r²SCAN+SOC single point with band energies (4 atoms, 2,744 k-points, bands at 12 k-points): 9 s on 16 vCPUs (AMD EPYC).", "Together these used 15 vCPU-minutes."]}}